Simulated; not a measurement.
{"formula": "PrVGe3", "space_group": "P6_3/mmc", "property": "magnetic moments under pressure", "method": {"name": "r²SCAN, from cells of slightly less and more volume with the shape and atoms relaxed, at 0 K", "program": "our DFT code", "known_error": "In our tests of r²SCAN on three strongly magnetic metals, the net moment's fall with pressure was within 12% of the measured one in two of them, but three times too small in YFe₂, and in 29 crystals whose d ln m/d ln V was 1 or more, another meta-GGA found no magnetic order in half, and typically differed by a factor of two in the rest; none of those tests used our PAW files with 4f in the core."}, "notes": ["The remaining notes are on the crystal's structure and ground state.", "Pr is calculated as trivalent, with its 4f electrons held in the core, so their moment and levels are left out. Its PAW file is pslibrary's, regenerated with an added f projector that was set by agreement with VASP.", "r²SCAN can give a metal moments that are too large, or that the real one lacks, and can choose the wrong order."], "structure": {"cell": {"a": 6.236, "c": 5.776}, "sites": [["Pr", "2c", "1/3", "2/3", 0.25], ["V", "2a", 0, 0, 0], ["Ge", "6h", 0.803, 0.606, 0.25]], "relaxed_in": "r²SCAN", "starting_structure": "a calculated one from the Materials Project"}, "values": {"log_moment_slope_with_log_volume": 2.22, "hydrostatic_bulk_modulus_GPa": 91.1}, "ground_state": {"method": "r²SCAN", "program": "our DFT code", "energy_above_hull_meV_per_atom": 0, "magnetic_order_without_4f_moments": "antiferromagnetic"}, "notes_on_the_results": {"notes": ["With 2% less and more volume (steps of 0.02 in ln V), and the shape and atoms relaxed, in the same magnetic order, the pressure changes by +1.91 and −1.74 GPa, which is a bulk modulus of 91.1 GPa. Each 1% of volume changes a by 0.27% and c by 0.45%.", "The integral of the spin density's size, which is 0.44 μB per atom, changes by −4.52% when squeezed and by +4.37% when stretched, so d ln m/d ln V is 2.22."]}, "run_times": {"this_property": ["Our DFT code, r²SCAN relaxation in a fixed cell, 5 runs (10 atoms, 576 k-points, spin-polarised): from 16 s (1 step) to 30 s (3 steps) on 16 vCPUs (AMD EPYC), summing to 2.1 min."]}}